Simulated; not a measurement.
{"material": "amorphous Zr₀.₉P₀.₁O₂.₀₅ on Ge", "family": "amorphous insulators on silicon, germanium and other cubic channels", "design": {"channel": "Ge", "host": "Zr", "guest": "P", "share": 0.1, "nitrogen": 0}, "what": "one cell of amorphous Zr₀.₉P₀.₁O₂.₀₅", "formula": "Zr31O72P4", "method": "Quenched from the melt with the learned potential PET-MAD, which also gave the vibrations, and relaxed with its cell in r²SCAN (our DFT code). The gap with vibrations is from one snapshot, so its difference from the gap at rest is noisy. A gap is at Γ. It passes over one filled level for every 20 anions, and up to as many empty ones that are spread over fewer than ten atoms. The optical permittivity is from r²SCAN in VASP.", "check_against_measurements": {"summary": "This method failed its check, against internal photoemission from one group on 12 channels and photoemission from seven groups on silicon. Between channels, a change in the insulator's conduction edge over the channel's valence edge was 0.68 eV off (root mean square), where 0.5 was allowed and predicting no change gives 0.70. A change of insulator was 0.69 eV off for electrons, against 0.64, and 0.87 for holes, against 0.92. Without silica, both were about twice as far off as predicting no change. Against internal photoemission, the conduction edges of insulators other than silica lay 0.5 eV too low on silicon, on average, and 0.5 eV too high on germanium. Barriers for holes were 0.7 eV too high on average, and Al₂O₃'s and HfO₂'s on silicon 0.9 to 2.3 eV too high. Nine of the alloy channels weren't compared, SiGe among them. The channel's gap, which the barrier for electrons subtracts, is unchecked, as are the density, the permittivity and the bonds.", "properties": {}}, "caveats": ["By our own rule, a cell is partly crystallised if its cations' strongest Bragg peak is over half a perfect crystal's. Glassy ones have 0.15 to 0.4 of it, and some lie between.", "The hybrid's gaps of these glasses can miss those of real films by about 2 eV either way. Silica's is 9.9 eV against a measured 8.9 (Afanas'ev and Stesmans, 2000)."], "quench_ps": 13.8, "partly_crystallised": false, "density_g_cm3": 4.742, "optical_permittivity_zz": 4.084, "gap_ev": {"r2scan": 4.098, "hse06": 5.162, "dielectric_dependent_pbe0": 5.882, "dielectric_dependent_pbe0_with_vibrations": 5.665}, "cations": {"P": {"anions_around": 4.0, "median_bond_angstrom": 1.526}, "Zr": {"anions_around": 6.29, "median_bond_angstrom": 2.136}}, "largest_force_left_ev_angstrom": 0.034, "structure_from_learned_potential": {"lattice_angstrom": [[11.275, 0.0, 0.0], [0.0, 11.275, 0.0], [0.0, 0.0, 11.275]], "sites_fractional": [["O", 0.0554, 0.4962, 0.7237], ["O", 0.2787, 0.5777, 0.421], ["O", 0.3104, 0.5803, 0.1957], ["O", 0.1784, 0.3308, 0.86], ["O", 0.6156, 0.3415, 0.7742], ["O", 0.8861, 0.0377, 0.0776], ["O", 0.8585, 0.2957, 0.1404], ["Zr", 0.9794, 0.0253, 0.2448], ["Zr", 0.1238, 0.2282, 0.4641], ["O", 0.2456, 0.362, 0.1657], ["Zr", 0.5864, 0.419, 0.9362], ["O", 0.0866, 0.4096, 0.4192], ["O", 0.5979, 0.9687, 0.9579], ["Zr", 0.7672, 0.9, 0.017], ["Zr", 0.9625, 0.4336, 0.5649], ["O", 0.9322, 0.8394, 0.9684], ["Zr", 0.1349, 0.168, 0.7752], ["O", 0.9397, 0.8696, 0.2974], ["O", 0.6162, 0.7358, 0.7039], ["O", 0.0323, 0.6867, 0.8357], ["Zr", 0.4563, 0.2425, 0.7155], ["Zr", 0.4322, 0.6946, 0.3866], ["Zr", 0.366, 0.462, 0.5354], ["O", 0.0017, 0.0517, 0.4446], ["O", 0.6754, 0.9553, 0.7475], ["O", 0.1951, 0.5353, 0.9651], ["Zr", 0.153, 0.5208, 0.2909], ["O", 0.7443, 0.4808, 0.9917], ["O", 0.4575, 0.5135, 0.0372], ["O", 0.9556, 0.3887, 0.9592], ["P", 0.6723, 0.6743, 0.8137], ["O", 0.8502, 0.6104, 0.2618], ["O", 0.3459, 0.0825, 0.0549], ["O", 0.5258, 0.7824, 0.2744], ["Zr", 0.507, 0.1473, 0.0105], ["O", 0.4537, 0.0181, 0.3579], ["Zr", 0.3269, 0.6508, 0.0229], ["O", 0.0413, 0.8456, 0.5267], ["O", 0.5077, 0.3381, 0.5395], ["P", 0.0117, 0.7301, 0.9623], ["O", 0.5794, 0.5803, 0.8419], ["O", 0.15, 0.9973, 0.1657], ["O", 0.2859, 0.8254, 0.6274], ["Zr", 0.2329, 0.1684, 0.1844], ["Zr", 0.1689, 0.7056, 0.5135], ["Zr", 0.422, 0.4184, 0.1882], ["P", 0.0011, 0.9707, 0.5587], ["O", 0.0819, 0.0308, 0.646], ["O", 0.8579, 0.397, 0.7226], ["O", 0.4626, 0.1008, 0.5775], ["Zr", 0.913, 0.713, 0.3832], ["O", 0.734, 0.2071, 0.942], ["Zr", 0.4173, 0.7225, 0.6929], ["Zr", 0.3585, 0.9562, 0.5124], ["O", 0.004, 0.6122, 0.5236], ["O", 0.2574, 0.5956, 0.6335], ["O", 0.9402, 0.6242, 0.0158], ["O", 0.6429, 0.2353, 0.3851], ["O", 0.4767, 0.6096, 0.5501], ["O", 0.3, 0.1667, 0.7254], ["O", 0.7916, 0.627, 0.7724], ["O", 0.261, 0.0971, 0.4461], ["Zr", 0.2248, 0.9369, 0.0145], ["Zr", 0.5997, 0.9432, 0.2808], ["O", 0.0945, 0.2827, 0.6286], ["O", 0.0987, 0.2044, 0.0514], ["O", 0.6872, 0.9767, 0.4328], ["O", 0.4494, 0.2846, 0.9123], ["O", 0.0352, 0.4707, 0.1668], ["O", 0.0948, 0.6786, 0.3341], ["Zr", 0.922, 0.5245, 0.8408], ["Zr", 0.7065, 0.2366, 0.2101], ["O", 0.0899, 0.1832, 0.2871], ["O", 0.7152, 0.1729, 0.6185], ["O", 0.606, 0.0868, 0.1608], ["O", 0.5057, 0.8356, 0.5258], ["O", 0.5653, 0.3126, 0.1009], ["O", 0.161, 0.0191, 0.8811], ["O", 0.2963, 0.3174, 0.448], ["Zr", 0.8072, 0.1289, 0.4744], ["O", 0.7751, 0.7481, 0.4942], ["O", 0.7902, 0.4706, 0.503], ["Zr", 0.6849, 0.8648, 0.5744], ["O", 0.7235, 0.8614, 0.1688], ["Zr", 0.1233, 0.3817, 0.0269], ["O", 0.9183, 0.2636, 0.4888], ["O", 0.3585, 0.4041, 0.7066], ["O", 0.3582, 0.8192, 0.0307], ["O", 0.2968, 0.8078, 0.4071], ["O", 0.6927, 0.7585, 0.9177], ["Zr", 0.7721, 0.2486, 0.7621], ["Zr", 0.6502, 0.4173, 0.4265], ["Zr", 0.4372, 0.1955, 0.4239], ["Zr", 0.9121, 0.1955, 0.9952], ["O", 0.9403, 0.177, 0.8205], ["P", 0.564, 0.9676, 0.8224], ["O", 0.8669, 0.9741, 0.5906], ["O", 0.5203, 0.0983, 0.8209], ["O", 0.4875, 0.4891, 0.3453], ["O", 0.3458, 0.6431, 0.8374], ["O", 0.4634, 0.8845, 0.7915], ["O", 0.4017, 0.2351, 0.2461], ["Zr", 0.2237, 0.4972, 0.7879], ["O", 0.8234, 0.1157, 0.292], ["Zr", 0.853, 0.4847, 0.1372], ["O", 0.1316, 0.7616, 0.0225], ["O", 0.7115, 0.4173, 0.2584]]}, "structure_after_r2scan": {"lattice_angstrom": [[11.036, -0.24, -0.061], [-0.24, 11.219, -0.055], [-0.061, -0.055, 11.611]], "sites_fractional": [["O", 0.0617, 0.501, 0.7264], ["O", 0.2686, 0.5663, 0.4258], ["O", 0.3238, 0.5945, 0.2047], ["O", 0.1777, 0.3312, 0.86], ["O", 0.6191, 0.3385, 0.7752], ["O", 0.881, 0.0384, 0.0797], ["O", 0.8526, 0.2929, 0.1396], ["Zr", 0.9721, 0.0234, 0.2448], ["Zr", 0.1222, 0.2272, 0.4654], ["O", 0.249, 0.3686, 0.1611], ["Zr", 0.5825, 0.4175, 0.935], ["O", 0.0808, 0.4065, 0.4148], ["O", 0.6019, 0.9708, 0.9552], ["Zr", 0.7651, 0.8942, 0.017], ["Zr", 0.9673, 0.4321, 0.5679], ["O", 0.9372, 0.838, 0.9804], ["Zr", 0.1307, 0.1651, 0.7739], ["O", 0.9348, 0.8659, 0.297], ["O", 0.6196, 0.7276, 0.7038], ["O", 0.0301, 0.691, 0.8412], ["Zr", 0.4582, 0.2421, 0.7134], ["Zr", 0.4179, 0.6748, 0.3535], ["Zr", 0.3721, 0.4685, 0.5395], ["O", 0.993, 0.0498, 0.4443], ["O", 0.6824, 0.953, 0.7537], ["O", 0.1987, 0.538, 0.9612], ["Zr", 0.1487, 0.5164, 0.2919], ["O", 0.7432, 0.479, 0.9938], ["O", 0.4577, 0.5148, 0.0367], ["O", 0.9539, 0.3847, 0.9563], ["P", 0.6721, 0.6672, 0.8115], ["O", 0.8481, 0.6093, 0.2597], ["O", 0.3446, 0.0895, 0.0571], ["O", 0.5311, 0.7905, 0.2905], ["Zr", 0.5138, 0.1449, 0.0033], ["O", 0.4614, 0.0219, 0.3642], ["Zr", 0.3342, 0.6587, 0.0153], ["O", 0.0385, 0.8447, 0.5186], ["O", 0.516, 0.3517, 0.5338], ["P", 0.0131, 0.729, 0.9661], ["O", 0.5766, 0.5703, 0.838], ["O", 0.1429, 0.9991, 0.1603], ["O", 0.2778, 0.8297, 0.6209], ["Zr", 0.229, 0.1724, 0.1818], ["Zr", 0.172, 0.7037, 0.5134], ["Zr", 0.4303, 0.4183, 0.1851], ["P", 0.9998, 0.9684, 0.554], ["O", 0.0858, 0.0318, 0.638], ["O", 0.8613, 0.3912, 0.721], ["O", 0.4573, 0.1161, 0.5776], ["Zr", 0.9109, 0.7105, 0.3849], ["O", 0.7246, 0.2038, 0.9405], ["Zr", 0.4167, 0.7339, 0.6819], ["Zr", 0.3609, 0.9547, 0.5055], ["O", 0.0082, 0.6103, 0.5269], ["O", 0.2669, 0.5992, 0.6357], ["O", 0.9421, 0.619, 0.0154], ["O", 0.6467, 0.2368, 0.3895], ["O", 0.4732, 0.6281, 0.5287], ["O", 0.2983, 0.1661, 0.7333], ["O", 0.7929, 0.6195, 0.7752], ["O", 0.2596, 0.0964, 0.4463], ["Zr", 0.2236, 0.9422, 0.0144], ["Zr", 0.6098, 0.9509, 0.2837], ["O", 0.0958, 0.284, 0.6271], ["O", 0.0937, 0.2077, 0.0552], ["O", 0.6898, 0.9688, 0.44], ["O", 0.4498, 0.2794, 0.9089], ["O", 0.0358, 0.4674, 0.1614], ["O", 0.0925, 0.6728, 0.3366], ["Zr", 0.9253, 0.5209, 0.8406], ["Zr", 0.7008, 0.2353, 0.2151], ["O", 0.0892, 0.1802, 0.2887], ["O", 0.7144, 0.166, 0.6192], ["O", 0.5973, 0.0881, 0.159], ["O", 0.5075, 0.865, 0.5673], ["O", 0.5621, 0.3102, 0.0978], ["O", 0.1557, 0.0223, 0.8844], ["O", 0.2947, 0.3203, 0.4574], ["Zr", 0.7991, 0.1286, 0.4744], ["O", 0.7731, 0.743, 0.493], ["O", 0.7992, 0.4725, 0.5011], ["Zr", 0.6933, 0.8616, 0.5819], ["O", 0.7149, 0.8615, 0.1639], ["Zr", 0.126, 0.3834, 0.0223], ["O", 0.9185, 0.262, 0.4867], ["O", 0.3656, 0.4063, 0.7052], ["O", 0.3633, 0.8289, 0.031], ["O", 0.3027, 0.8014, 0.4065], ["O", 0.6922, 0.7532, 0.9133], ["Zr", 0.7698, 0.2412, 0.7624], ["Zr", 0.6545, 0.4231, 0.4231], ["Zr", 0.4336, 0.2007, 0.4267], ["Zr", 0.9044, 0.195, 0.9956], ["O", 0.9353, 0.1717, 0.8258], ["P", 0.5678, 0.966, 0.8228], ["O", 0.867, 0.9694, 0.5955], ["O", 0.5237, 0.0951, 0.8156], ["O", 0.4904, 0.4907, 0.3394], ["O", 0.351, 0.6519, 0.8376], ["O", 0.4637, 0.8772, 0.7999], ["O", 0.3978, 0.2421, 0.2542], ["Zr", 0.2331, 0.4986, 0.7875], ["O", 0.8077, 0.1039, 0.2915], ["Zr", 0.8516, 0.4844, 0.1363], ["O", 0.1382, 0.7597, 0.0238], ["O", 0.7065, 0.4162, 0.2562]]}, "run_times": ["r²SCAN and HSE06 on the channel's crystal in our DFT code (8 atoms): 44 s on 16 vCPUs (Intel Xeon).", "melt, quench and vibrations of the glass with PET-MAD, 6 runs (107 atoms): 3,050 to 3,135 s each on 4 vCPUs (AMD EPYC).", "r²SCAN relaxation of the glass in our DFT code, 6 runs (107 atoms): 244 to 1,217 s each on 16 vCPUs (AMD EPYC, Intel Xeon).", "levels of the glass in our DFT code, once with HSE06 and twice with dielectric-dependent PBE0, 6 runs (107 atoms): 232 to 484 s each on 16 vCPUs (AMD EPYC, Intel Xeon).", "melt and quench of the insulator on the channel with PET-MAD, 10 runs (226 atoms): 833 to 1,445 s each on 16 vCPUs (AMD EPYC).", "r²SCAN relaxation of the stack in our DFT code, 10 runs (226 atoms): 252 to 714 s each on 16 vCPUs (AMD EPYC, Intel Xeon)."]}